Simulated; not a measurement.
{"formula": "CrN", "space_group": "P-6m2", "property": "phonon-limited electrical resistivity", "method": {"name": "An attempt at harmonic phonons and their coupling to the electrons by linear response in r²SCAN, without spin–orbit coupling, and then at the Boltzmann equation, whose result our own script scales to the converged plasma energy", "program": "dft", "known_error": "In our tests it gave 0.35 to 1.6 times the measured resistivities of 37 compounds, and typically 0.85 times."}, "notes": ["Spin fluctuations are left out, and if they are strong here they would add to the resistivity.", "The remaining notes are on the crystal's structure and ground state.", "r²SCAN can give a metal moments that are too large, or that the real one lacks, and can choose the wrong order."], "caution": "Some of these results are doubtful; see the notes after them.", "values": {"resistivity_300K_microohm_cm": null}, "structure": {"cell": {"a": 2.745, "c": 2.6}, "sites": [["Cr", "1a", 0, 0, 0], ["N", "1d", "1/3", "2/3", 0.5]], "relaxed_in": "r²SCAN", "starting_structure": "a calculated one from the Alexandria database"}, "ground_state": {"method": "r²SCAN", "program": "dft", "energy_above_hull_meV_per_atom": 333, "magnetic_order": "antiferromagnetic"}, "notes_on_the_results": {"notes": ["No value is given. The ground state has moments, which a run in PBEsol didn't keep, and this calculation is of the crystal without them.", "The run's numbers follow all the same. They may be far off.", "The DFT code relaxed the crystal again in r²SCAN, where its volume is 6.7% smaller and its cell's proportions change by 2%. Linear response gave its harmonic phonons and their coupling to the electrons, on a mesh that stands for a supercell 13 Å wide. The electrons' smearing of 0.4 eV, with which the phonons were calculated, can hide a weak charge-density wave. For the sums over the Fermi surface, the phonons and their coupling were interpolated onto a much denser mesh.", "By the Boltzmann equation, phonons give a perfect crystal 10.2 μΩ cm at 300 K, as the inverse of its mean conductivity. It is 11.5 in the plane of a and b, and 8.43 along c.", "Carriers, in r²SCAN: a plasma energy of 5.64 eV, 0.77 states per eV per atom at the Fermi level, and a root mean square speed of 0.35 × 10⁶ m/s. The plasma energy is a root mean square over directions. It is 5.35 in the plane of a and b, and 6.17 along c. The density of states is averaged over much less than 0.1 eV, and a mean over that range differs from it.", "Scattering: λ = 0.35, and λ_tr = 0.45 with each collision counted by how much it turns the current. Half of λ_tr comes from phonons under 46.9 meV. The lifetime, by Drude's formula, is 15.0 fs.", "In μΩ cm, the resistivity is 1207 λ_tr over the square of the plasma energy in eV, times 0.72 for how fully 300 K excites the phonons, and times 0.84 for the rest: the current favours the states that scatter least, and the bands change within kT of the Fermi level. With only the temperature and the phonons' excitation changed, as in Ziman's formula, it rises by 0.530% per K at 300 K, and falls to 0.26 μΩ cm at 77 K, where that formula errs high. Half of the resistivity at 77 K comes from phonons under 34.4 meV.", "The mean free path, weighted by the current, is 6.75 nm. A square wire 8 nm wide along c, the best of three directions at right angles, would have 12.8 μΩ cm, if its walls scatter every electron diffusely. Wires in other directions may differ: in our two tests on cubic metals, they gave up to 7% more in NiAl, and about twice as much in ReO₃.", "By Drude's formula, the resistivity is scaled from the plasma energy on the Fermi surface's mesh to the converged one. The mean free path isn't scaled, and its change with the mesh isn't given. With an eighth of the points on the mesh for the Fermi surface, the resistivity comes out within 1%, and the wire's differs by under 1%. The full mesh's density of states is within 3% of the converged one. The phonons' own mesh wasn't refined. The phonons were calculated directly at none of the wavevectors that would double the primitive cell, so an instability there could be missed.", "The remaining notes are on the crystal's structure and ground state.", "The crystal lies 333 meV per atom above another structure of this formula, a measured one (COD 9016422) in space group Fm-3m.", "In its magnetic order, a distortion strains the crystal by up to 0.8% and shifts atoms by up to 0.05 Å, which is averaged out in the structure that is given."]}, "run_times": {"this_property": ["r²SCAN single point (2 atoms, 9×9×9 k-mesh): 4 s on 4 vCPUs (AMD EPYC).", "r²SCAN relaxation, 2 runs (2 atoms): 11 s (6,156 k-points, 6 steps) and 12 s (16,250 k-points, 4 steps) on 4 vCPUs (AMD EPYC).", "r²SCAN DFPT electron–phonon coupling with its ground state, Boltzmann resistivity and Eliashberg equations (2 atoms, 15×15×15 k-mesh, 5×5×5 q-mesh, 38×38×38 fine k- and q-mesh): 25 min on 16 vCPUs (AMD EPYC).", "Together these used 6.6 vCPU-hours."]}}